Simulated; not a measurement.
{"formula": "Mg2MnF6", "space_group": "P4_2/mnm", "property": "effective masses", "method": {"name": "r²SCAN+U without spin–orbit coupling or phonons, as the bare bands' conductivity masses, averaged over each edge's carriers at 300 K", "program": "The DFT code and BoltzTraP2 26.3.1"}, "notes": ["A carrier's mass is the harmonic mean over directions.", "The distance to the next band is the least at one k-point, among the states within 0.1 eV of the edge.", "A density-of-states mass is that of one band with both spins which would hold as many carriers.", "The moments are held in their order, which a real crystal may have lost at 300 K. Another order, even of nearly the same energy, can halve or double a heavy mass.", "Values are capped at 50 mₑ. A heavier mass is only rough, and the interpolation's noise can make it far too light.", "These masses can depend strongly on the U, and with the same U two codes differed by a quarter in one of our tests. Real carriers in such a crystal may hop as small polarons, which are left out.", "The remaining notes are on the crystal's structure and ground state.", "In our tests on five chlorides and bromides, the gap in r²SCAN with a U was up to 1.5 eV too narrow. We have tested no fluoride, whose gap may be several eV too narrow.", "r²SCAN+U can choose the wrong magnetic order, or give one to a crystal that really has none."], "caution": "Some of these results are doubtful; see the notes after them.", "values": {"electron_mass_mₑ": 0.54, "electron_masses_by_direction_mₑ": {"in the ab plane": 0.55, "along c": 0.52}, "electron_density_of_states_mass_mₑ": 0.34, "effective_density_of_conduction_states_at_300_K_per_cm3": 4.9e+18, "conduction_bottom_at": "Γ", "distance_to_the_next_conduction_band_of_its_spin_eV": 1.7, "distance_to_the_conduction_bottom_of_the_other_spin_eV": 0.49, "hole_mass_mₑ": 3.8, "hole_masses_by_direction_mₑ": {"in the ab plane": 2.5, "along c": "over 50"}, "hole_density_of_states_mass_mₑ": 14, "effective_density_of_valence_states_at_300_K_per_cm3": 1.3e+21, "valence_top_at": "R", "distance_to_the_next_valence_band_of_its_spin_eV": 0.0, "distance_to_the_valence_top_of_the_other_spin_eV": 2.87}, "structure": {"cell": {"a": 4.717, "c": 9.39}, "sites": [["Mg", "4e", 0, 0, 0.3328], ["Mn", "2a", 0, 0, 0], ["F", "4f", 0.3135, 0.3135, 0], ["F", "8j", 0.2979, 0.2979, 0.3244]], "relaxed_in": "r²SCAN+U (U = 1.7 eV on Mn)", "starting_structure": "a guess, made by putting other elements into a known structure and scaling its cell"}, "ground_state": {"method": "r²SCAN+U", "program": "dft", "energy_above_hull_meV_per_atom": 7, "magnetic_order": "ferromagnetic", "kind_of_order_is_decided_in_this_method": false}, "notes_on_the_results": {"notes": ["Holes, whose edge lies at R: 2.52 mₑ in the ab plane and over 230 along c, with a harmonic mean of 3.76. Their density-of-states mass, that of one band with both spins which would hold as many carriers as all their valleys do, is 13.6 mₑ. Two bands of one spin meet at the edge, to within 5 meV. The other spin's edge lies about 2.87 eV lower.", "The remaining notes are on the crystal's structure and ground state.", "The magnetic order is undecided, since the lowest states are too close to rank with confidence.", "The gap depends on the order: in r²SCAN+U and on the same k-points, another state, with opposed spins and no net moment, has a gap that is 0.37 eV wider."], "on_the_method": {"known_error": "We have no test on magnets or on bands as narrow as its holes', whose masses depend strongly on the functional and the U, and whose real carriers often hop as small polarons."}}, "run_times": {"this_property": ["r²SCAN+U single point with band energies, 6 runs (18 atoms, 192 k-points, spin-polarised): from 12 s (bands at 55 k-points) to 31 s (bands at 320 k-points) on 16 vCPUs (AMD EPYC), summing to 2.1 min.", "r²SCAN+U single point with band energies (18 atoms, 192 k-points, bands at 1 k-point, spin-polarised): 20 s on 4 vCPUs (AMD EPYC).", "BoltzTraP2, band interpolation and Boltzmann transport (18 atoms, 6 bands, 528 irreducible k-points): 15 s on 4 vCPUs (AMD EPYC).", "Together these used 36 vCPU-minutes."]}}